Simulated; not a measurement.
{"formula": "Rb2U3O8(TeO3)2", "space_group": "P-1", "property": "Seebeck coefficient against doping and temperature", "of": {"carriers": "electrons"}, "method": {"name": "Boltzmann equation at a constant relaxation time, on r²SCAN's bands with spin–orbit coupling", "program": "The DFT code and BoltzTraP2 26.3.1", "known_error": "In our only tests with gaps over 1 eV in r²SCAN, on three oxides and TiCoSb, whose gaps reach 2.2 eV, it fell short of all 14 measured coefficients, typically by a third."}, "notes": ["BoltzTraP2 interpolated the bands from 62 k-points that symmetry leaves distinct, and misses further points near the edges by about 1 meV.", "Each mass is that of one parabolic band with as many electrons and the same conductivity or Seebeck coefficient.", "While one sign of carrier conducts, the coefficient depends on how the relaxation time changes with energy, and not on its length. The second set of values has scattering in proportion to the density of states, which in doped crystals missed measurements by more, nearly always falling short, and sometimes had the wrong sign.", "Doping only moves the Fermi level in the static crystal's bands, which is crude at 10²¹ per cm³. Phonon drag and polarons are left out, and whether the crystal can be so doped or so heated isn't calculated.", "The remaining notes are on the crystal's structure and ground state.", "Where empty 5f levels set the gap, that in r²SCAN can be far narrower than a hybrid functional's, and we haven't tested it against measurement.", "With spin–orbit coupling a gap in r²SCAN is usually too narrow, so it needn't be nearer the real one than the gap without."], "caution": "Some of these results are doubtful; see the notes after them.", "structure": {"cell": {"a": 7.016, "b": 7.211, "c": 8.219, "alpha": 106.64, "beta": 101.5, "gamma": 98.88}, "sites": [["Rb", "2i", 0.2971, 0.6139, 0.1681], ["U", "1a", 0, 0, 0], ["U", "2i", 0.3971, 0.8287, 0.765], ["Te", "2i", 0.1594, 0.3197, 0.4814], ["O", "2i", 0.0354, 0.7928, 0.7356], ["O", "2i", 0.0374, 0.2162, 0.9277], ["O", "2i", 0.1948, 0.5859, 0.4888], ["O", "2i", 0.3193, 0.9903, 0.0261], ["O", "2i", 0.3613, 0.2605, 0.3714], ["O", "2i", 0.3821, 0.0316, 0.6783], ["O", "2i", 0.395, 0.6108, 0.8372]], "relaxed_in": "r²SCAN", "starting_structure": "a measured one from the Crystallography Open Database"}, "values": {"net_doping_per_cm3": [1e+18, 1e+19, 1e+20, 1e+21], "seebeck_coefficient_microvolt_per_K": {"300 K": [-799, -601, -402, -207], "600 K": [-847, -648, -450, -250], "900 K": [-858, -664, -465, -264]}, "seebeck_coefficient_with_scattering_by_density_of_states_microvolt_per_K": {"300 K": [-812, -614, -416, -224], "600 K": [-862, -664, -465, -266], "900 K": [-855, -676, -478, -277]}, "seebeck_coefficient_by_axis_microvolt_per_K": {"best conducting": {"300 K": [-809, -611, -413, -220], "600 K": [-858, -659, -461, -261], "900 K": [-866, -671, -473, -272]}, "second": {"300 K": [-768, -570, -371, -164], "600 K": [-793, -594, -395, -192], "900 K": [-807, -612, -414, -212]}, "third": {"300 K": [-777, -579, -380, -174], "600 K": [-808, -609, -411, -209], "900 K": [-702, -627, -428, -227]}}, "conductivity_over_relaxation_time_1e18_per_ohm_m_s": {"300 K": [0.0006, 0.006, 0.059, 0.54], "600 K": [0.00044, 0.0044, 0.044, 0.42], "900 K": [0.00036, 0.0036, 0.036, 0.35]}, "conductivity_over_relaxation_time_by_axis_1e18_per_ohm_m_s": {"best conducting": {"300 K": [0.0014, 0.014, 0.13, 1.2], "600 K": [0.0011, 0.011, 0.11, 1.1], "900 K": [0.00094, 0.0094, 0.094, 0.92]}, "second": {"300 K": [0.00043, 0.0043, 0.042, 0.37], "600 K": [0.00022, 0.0022, 0.022, 0.19], "900 K": [0.00014, 0.0014, 0.014, 0.13]}, "third": {"300 K": [1.3e-05, 0.00013, 0.0012, 0.011], "600 K": [7.1e-06, 7.1e-05, 0.0007, 0.0064], "900 K": [5.1e-06, 4.8e-05, 0.00048, 0.0045]}}, "fermi_level_above_the_conduction_band_bottom_eV": {"300 K": [-0.2, -0.15, -0.08, -0.02], "600 K": [-0.44, -0.32, -0.2, -0.07], "900 K": [-0.68, -0.5, -0.32, -0.14]}, "conductivity_mass_in_electron_masses": {"300 K": [47, 47, 47, 52], "600 K": [64, 64, 64, 67], "900 K": [78, 78, 78, 81]}, "seebeck_mass_in_electron_masses": {"300 K": [11, 11, 11, 10], "600 K": [7.7, 7.7, 7.7, 7.3], "900 K": [5.8, 5.8, 5.8, 5.5]}, "highest_power_factor_over_relaxation_time_1e10_W_per_m_K2_s": {"300 K": 2.3, "600 K": 2.6, "900 K": 2.4}, "doping_at_that_power_factor_per_cm3": {"300 K": 1e+21, "600 K": 1e+21, "900 K": 1e+21}, "seebeck_coefficient_at_that_power_factor_microvolt_per_K": {"300 K": -207, "600 K": -250, "900 K": -264}, "gap_of_these_bands_eV": 1.89}, "ground_state": {"method": "r²SCAN", "program": "dft", "energy_above_hull_meV_per_atom": 0, "magnetic_order": "none"}, "notes_on_the_results": {"notes": ["The electrons are so heavy that they may hop rather than move in bands, which the calculation assumes.", "The bands have a gap of 1.89 eV, against a gap of 2.25 eV without spin–orbit coupling. r²SCAN puts empty f bands too low and filled ones too high, so these results would be unreliable if the narrow f bands of U lay near a band edge, which this calculation doesn't tell.", "Within 0.3 eV of their bottom, the conduction bands have minima at the zone-boundary point k = (0.5, 0, −0.5) (one valley), at a point near k = (0.22, −0.25, 0.06) (2 valleys, 0.05 eV higher), at Γ (one valley, 0.13 eV higher), at the zone-boundary point k = (0.5, 0.5, −0.5) (one valley, 0.15 eV higher) and further off at other points. Here k is in the reciprocal axes of the conventional cell. Valleys with a barrier of under 15 meV between them count as one.", "The electrons are so heavy that their band is probably the f band of U, so these values are unreliable.", "At 900 K and light doping, the undoped crystal's own electrons and holes shrink the second set's values, which then hang on the gap.", "The values without an axis are for grains of all orientations side by side. In so low a symmetry the axes are the conductivity's principal ones, which are found anew at each doping and temperature. It can conduct under 5% as well along the third as it does at best, so the coefficient there is of little use.", "The highest power factor is sought among the dopings of 10¹⁷ to 10²¹ per cm³ that give the coefficient the carriers' own sign, and leave the Fermi level within 0.5 eV of the gap. At 300, 600 and 900 K it is still rising at one of those limits."]}, "run_times": {"this_property": ["r²SCAN+SOC single point with band energies, 2 runs (21 atoms, 36 k-points): 91 s (bands at 62 k-points) and 98 s (bands at 40 k-points) on 16 vCPUs (Intel Xeon).", "BoltzTraP2, band interpolation and Boltzmann transport (21 atoms, 17 bands, 62 irreducible k-points): 5 s on 4 vCPUs (Intel Xeon).", "BoltzTraP2, band interpolation and search for valleys (21 atoms, 17 bands, 62 irreducible k-points): 3 s on 4 vCPUs (Intel Xeon).", "Together these used 51 vCPU-minutes."]}}